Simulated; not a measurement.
{"formula": "Mg2ScNbO6", "space_group": "R3", "property": "Seebeck coefficient against doping and temperature", "of": {"carriers": "electrons"}, "method": {"name": "Boltzmann equation at a constant relaxation time, on HSE06's bands with spin–orbit coupling, as our own script fitted them to its levels and r²SCAN's", "program": "The DFT code and BoltzTraP2 26.3.1", "known_error": "In our only tests with gaps over 1 eV in r²SCAN, on three oxides and TiCoSb, whose gaps reach 2.2 eV, it fell short of all 14 measured coefficients, typically by a third."}, "notes": ["BoltzTraP2 interpolated the bands from 284 k-points that symmetry leaves distinct, and misses further points near the edges by about 2 meV.", "Each mass is that of one parabolic band with as many electrons and the same conductivity or Seebeck coefficient.", "The values without an axis are for grains of all orientations side by side.", "While one sign of carrier conducts, the coefficient depends on how the relaxation time changes with energy, and not on its length. The second set of values has scattering in proportion to the density of states, which in doped crystals missed measurements by more, nearly always falling short, and sometimes had the wrong sign.", "Doping only moves the Fermi level in the static crystal's bands, which is crude at 10²¹ per cm³. Phonon drag and polarons are left out, and whether the crystal can be so doped or so heated isn't calculated.", "The remaining notes are on the crystal's structure and ground state.", "In a wide-gap oxide of Ti, V, Nb, Ta, Mo or W, the gap in r²SCAN is typically 0 to 15% below the measured edge of absorption, by our tests."], "caution": "Some of these results are doubtful; see the notes after them.", "structure": {"cell": {"a": 5.201, "c": 14.048}, "sites": [["Mg", "3a", 0, 0, 0], ["Mg", "3a", 0, 0, 0.4969], ["Sc", "3a", 0, 0, 0.7118], ["Nb", "3a", 0, 0, 0.2074], ["O", "9b", 0.0324, 0.3447, 0.2696], ["O", "9b", 0.0401, 0.6702, 0.7735]], "relaxed_in": "r²SCAN", "starting_structure": "a calculated one from the Alexandria database"}, "values": {"net_doping_per_cm3": [1e+18, 1e+19, 1e+20, 1e+21], "seebeck_coefficient_microvolt_per_K": {"300 K": [-763, -565, -369, -185], "600 K": [-847, -648, -450, -255], "900 K": [-879, -681, -483, -285]}, "seebeck_coefficient_with_scattering_by_density_of_states_microvolt_per_K": {"300 K": [-676, -479, -285, -123], "600 K": [-804, -606, -408, -222], "900 K": [-857, -658, -460, -266]}, "seebeck_coefficient_by_axis_microvolt_per_K": {"a": {"300 K": [-763, -565, -368, -184], "600 K": [-843, -645, -447, -251], "900 K": [-874, -676, -478, -279]}, "c": {"300 K": [-764, -566, -370, -186], "600 K": [-855, -656, -458, -264], "900 K": [-891, -693, -494, -297]}}, "conductivity_over_relaxation_time_1e18_per_ohm_m_s": {"300 K": [0.0081, 0.081, 0.8, 7.1], "600 K": [0.0059, 0.059, 0.59, 5.7], "900 K": [0.005, 0.05, 0.5, 4.8]}, "conductivity_over_relaxation_time_by_axis_1e18_per_ohm_m_s": {"a": {"300 K": [0.0088, 0.088, 0.87, 7.8], "600 K": [0.0064, 0.064, 0.64, 6.1], "900 K": [0.0053, 0.053, 0.52, 5.1]}, "c": {"300 K": [0.0066, 0.066, 0.65, 5.8], "600 K": [0.005, 0.05, 0.5, 4.8], "900 K": [0.0044, 0.044, 0.44, 4.3]}}, "fermi_level_above_the_conduction_band_bottom_eV": {"300 K": [-0.16, -0.1, -0.04, 0.02], "600 K": [-0.39, -0.27, -0.15, -0.03], "900 K": [-0.64, -0.46, -0.28, -0.1]}, "conductivity_mass_in_electron_masses": {"300 K": [3.5, 3.5, 3.5, 4.0], "600 K": [4.7, 4.8, 4.8, 5.0], "900 K": [5.7, 5.7, 5.7, 5.8]}, "seebeck_mass_in_electron_masses": {"300 K": [8.1, 8.1, 8.2, 8.4], "600 K": [7.7, 7.7, 7.7, 7.6], "900 K": [6.6, 6.6, 6.6, 6.5]}, "highest_power_factor_over_relaxation_time_1e10_W_per_m_K2_s": {"300 K": 24, "600 K": 37, "900 K": 39}, "doping_at_that_power_factor_per_cm3": {"300 K": 1e+21, "600 K": 1e+21, "900 K": 1e+21}, "seebeck_coefficient_at_that_power_factor_microvolt_per_K": {"300 K": -185, "600 K": -255, "900 K": -285}, "gap_of_these_bands_eV": 5.35}, "ground_state": {"method": "r²SCAN", "program": "dft", "energy_above_hull_meV_per_atom": 21, "magnetic_order": "none"}, "notes_on_the_results": {"notes": ["The bands are r²SCAN's, corrected by a fit to HSE06's own levels at 47 k-points. Near the edges the fit misses a point that is left out of it by about 2 meV, on average.", "The bands have a gap of 5.35 eV, against a gap of 4.24 eV in r²SCAN with spin–orbit coupling.", "Within 0.3 eV of their bottom, the conduction bands have minima at a point near k = (0.42, 0.21, 0.02) (6 valleys, in one spin–orbit branch), at a point near k = (0.31, 0.1, 0.43) (6 valleys, in one spin–orbit branch, 0.02 eV higher), at a point near k = (0.42, 0.24, 0.07) (6 valleys, in one spin–orbit branch, 0.06 eV higher), at a point near k = (0.31, 0.21, 0.2) (6 valleys, in one spin–orbit branch, 0.13 eV higher) and further off at other points. Here k is in the reciprocal axes of the conventional cell. Valleys with a barrier of under 15 meV between them count as one. Where the coupling parts the spins, a valley that is named for a point may lie beside it.", "The highest power factor is sought among the dopings of 10¹⁷ to 10²¹ per cm³ that give the coefficient the carriers' own sign, and leave the Fermi level within 0.5 eV of the gap. At 300, 600 and 900 K it is still rising at one of those limits."]}, "run_times": {"this_property": ["r²SCAN+SOC single point with band energies, 5 runs (10 atoms, 98 k-points): from 8 s (bands at 10 k-points) to 26 s (bands at 127 k-points) on 16 vCPUs (Intel Xeon), summing to 82 s.", "Gaussian-process model of a hybrid's correction to the bands, 3 runs: 2 to 4 s each on 4 vCPUs (Intel Xeon), summing to 9 s.", "HSE06+SOC single point with band energies, 2 runs (10 atoms, 50 k-points, light settings): 1.8 min (bands at 16 k-points) and 2.5 min (bands at 21 k-points) on 16 vCPUs (Intel Xeon).", "BoltzTraP2, band interpolation and Boltzmann transport (10 atoms, 22 bands, 284 irreducible k-points): 16 s on 4 vCPUs (Intel Xeon).", "BoltzTraP2, band interpolation and search for valleys (10 atoms, 22 bands, 284 irreducible k-points): 3 s on 4 vCPUs (Intel Xeon).", "Together these used 92 vCPU-minutes."]}}